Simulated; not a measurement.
{"formula": "BaPbSn", "space_group": "P3m1", "property": "electric field gradients and quadrupole couplings", "method": {"name": "r²SCAN", "program": "dft", "known_error": "In our tests on 74 crystals, 83 quadrupole couplings of various elements lay typically 10% from the measured ones, and within 25% four times in five, though small ones can be far off."}, "notes": ["The gradients are for atoms at rest. Vzz is the tensor's principal value of largest size. A coupling is the size of eQVzz/h, for the isotope's tabulated quadrupole moment Q (Stone, IAEA, INDC(NDS)-0833, 2021).", "Spin–orbit coupling is left out, which can move the gradients at and beside Pb and Sn. In our tests it moved some heavy elements' by next to nothing, and Bi's in Bi₂Se₃ by over half.", "We haven't compared a gradient at Pb with measurement, so the known error doesn't cover it.", "The remaining notes are on the crystal's structure and ground state.", "Without spin–orbit coupling, the gap in r²SCAN of a compound of Pb, Bi or Po can be far wider than the real one, as it is in PbTe and Bi₂Te₃.", "With spin–orbit coupling a gap in r²SCAN is usually too narrow, so it needn't be nearer the real one than the gap without."], "values": {"sites": {"Ba": {"Vzz_1e21_V_per_m2": 2.91, "asymmetry": 0.0, "Vzz_axis": "along c", "isotope": "137Ba", "quadrupole_coupling_size_MHz": 16.6, "highest_NQR_line_MHz": 8.3}, "Pb": {"Vzz_1e21_V_per_m2": -12.3, "asymmetry": 0.0}, "Sn": {"Vzz_1e21_V_per_m2": -7.66, "asymmetry": 0.0}}}, "structure": {"cell": {"a": 4.82, "c": 5.527}, "sites": [["Ba", "1a", 0, 0, 0], ["Pb", "1b", "1/3", "2/3", 0.3974], ["Sn", "1c", "2/3", "1/3", 0.6171]], "relaxed_in": "r²SCAN", "starting_structure": "a calculated one from the Alexandria database"}, "ground_state": {"method": "r²SCAN", "program": "dft", "energy_above_hull_meV_per_atom": 7, "magnetic_order": "none"}, "run_times": {"this_property": ["r²SCAN single point with electric field gradients (3 atoms, 448 k-points): 14 s on 4 vCPUs (Intel Xeon)."]}}